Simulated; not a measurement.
{"formula": "Yb(SeO3)F", "space_group": "P2_1/c", "property": "relaxed structure and formation energy", "method": {"name": "r²SCAN", "program": "our DFT code", "known_error": "On oxides and halides in our tests, it missed measured formation enthalpies by 0.07 eV per atom and volumes by 1% on average."}, "notes": ["The values with spin–orbit coupling rest on a further run, with no atom moved and the spins started along c. All the others leave it out. In our tests on six compounds, our DFT code and VASP differed by 0.01 eV per atom on average in the coupling's effect on the formation energy.", "The hull is built from a list of measured and predicted phases of these elements, in the same method. Most of those were relaxed by a learned potential and then loosely by DFT, which in a few left the potential's cell as it was.", "A label such as O1 counts that element's sites, in the structure's order.", "The formation energy is relative to fcc Yb, trigonal Se, O₂ molecules and F₂ molecules.", "r²SCAN binds trivalent Yb too weakly, by about 0.6 eV for each Yb atom beyond its usual error, and divalent YbCl₂ by 0.4, in our tests against measurement. It also puts Yb's filled 4f levels too high, which narrows the gap of a compound of divalent Yb or closes it.", "Beside the open 4f shell of trivalent Ce, Eu or Yb, the gap in r²SCAN usually opens at the 4f levels, and was 4 to 8 times too narrow in our tests on five oxides.", "r²SCAN can choose the wrong magnetic order, or give one to a crystal that really has none."], "caution": "Some of these results are doubtful; see the notes after them.", "structure": {"cell": {"a": 6.512, "b": 6.893, "c": 7.083, "beta": 98.63}, "sites": [["Yb", "4e", 0.1378, 0.1364, 0.3256], ["Se", "4e", 0.353, 0.6188, 0.2896], ["O", "4e", 0.1776, 0.6941, 0.7792], ["O", "4e", 0.1745, 0.0295, 0.6469], ["O", "4e", 0.4828, 0.1845, 0.3615], ["F", "4e", 0.1632, 0.1205, 0.0243]], "relaxed_in": "r²SCAN", "before_relaxation": {"source": "a calculated one from the Materials Project", "space_group": "P2_1/c", "cell": {"a": 6.902, "b": 6.965, "c": 7.14, "beta": 96.08}, "sites": [["Yb", "4e", 0.148, 0.1507, 0.312], ["Se", "4e", 0.3234, 0.6169, 0.2727], ["O", "4e", 0.1704, 0.698, 0.8009], ["O", "4e", 0.1736, 0.0334, 0.6366], ["O", "4e", 0.4939, 0.1907, 0.351], ["F", "4e", 0.1951, 0.1021, 0.0136]]}}, "values": {"formation_energy_eV_per_atom": -2.367, "energy_above_hull_meV_per_atom": 0, "cohesive_energy_eV_per_atom": 4.69, "band_gap_eV": 0.57, "gap_is_direct": false, "least_direct_gap_eV": 0.61, "density_g_per_cm3": 6.74, "volume_Å3_per_atom": 13.1, "magnetic_order": "ferromagnetic", "kind_of_order_is_decided_in_this_method": false, "net_moment_μB_per_formula_unit": 1.0, "formation_energy_with_spin_orbit_eV_per_atom": -2.385, "band_gap_with_spin_orbit_eV": 0.59, "dimensions_of_bonding": 3, "is_polar": false, "nearest_neighbours_Å": {"Se–O": 1.68, "Yb–F": 2.17}, "neighbours": {"Yb": "2 F at 2.17 and 2.18 Å and 6 O at 2.25 to 2.66 Å", "Se": "3 O (1 at 1.68, 1 at 1.72 and 1 at 1.75 Å) [SeO₃ trigonal pyramid]", "O1": "1 Se at 1.72 Å and 2 Yb at 2.32 and 2.38 Å", "O2": "1 Se at 1.75 Å and 3 Yb (2 at 2.37 and 1 at 2.66 Å)", "O3": "1 Se at 1.68 Å and 1 Yb at 2.25 Å", "F": "2 Yb at 2.17 and 2.18 Å (126° apart)"}, "shortest_distances_of_other_pairs_Å": {"Yb–Yb": 3.77}, "lowest_mixture_of_other_formulas": [{"formula": "Yb2(SeO3)3", "space_group": "P-1", "share_of_atoms": 0.778, "formation_energy_eV_per_atom": -1.858, "structure_is_by_analogy": true}, {"formula": "YbF3", "space_group": "Pnma", "share_of_atoms": 0.222, "formation_energy_eV_per_atom": -4.123, "structure_is_from": "the Materials Project"}], "energy_above_that_mixture_meV_per_atom": -6}, "notes_on_the_results": {"notes": ["DFT reaches this structure both by itself and after a learned potential has taken the relaxation's first steps. No distortion of lower symmetry was looked for, except any that an order of spins or orbitals brings, so the crystal may be unstable against one.", "The lowest orders that were compared lie within 1 meV per magnetic atom of each other, so in this method the crystal would order only below about 10 K, if at all, unless other pairs of spins couple more strongly.", "Through its 6 O and 2 F, Yb shares edges with 5 Yb and 1 Se, and corners with 4 Se. Through its 3 O, Se shares an edge with 1 Yb, and corners with 4 Yb.", "Another structure of this formula, one built by analogy with a form of LuSeO₃F, in space group P-1, lies 2 meV per atom below the crystal, which counts as a tie, and its volume is about 19% larger.", "The relaxed crystal is itself among the listed phases, one from the Materials Project, and the Materials Project or the COD lists a sample in its space group.", "The magnetic order is undecided, since the lowest states are too close to rank with confidence.", "The gap depends on the order: in r²SCAN and on the same k-points, another state, with opposed spins and no net moment, has a gap that is 0.09 eV wider.", "The band gap is indirect, from Γ to the zone-boundary point k = (0.5, 0, 0). Both edges of the gap belong to the minority spin. The least direct gap within one spin lies at Γ. Here k is in the reciprocal axes of the conventional cell."]}, "run_times": {"relaxation_and_ground_state": ["The learned potential PET-MAD, first guess at the structure, which DFT may not use (24 atoms): 13 s on 4 vCPUs (AMD EPYC).", "Our DFT code, r²SCAN single point, 23 runs (spin-polarised): from 48 s (24 atoms, 60 k-points, light settings) to 8.8 min (24 atoms, 126 k-points) on 16 vCPUs (AMD EPYC), summing to 65 min.", "Our DFT code, r²SCAN single point (24 atoms, 60 k-points, light settings): 43 s on 4 vCPUs (AMD EPYC).", "Our DFT code, r²SCAN relaxation, 3 runs (24 atoms, spin-polarised): from 81 s (36 k-points, 2 steps) to 15 min (120 k-points, 9 steps) on 16 vCPUs (AMD EPYC), summing to 28 min.", "Our DFT code, r²SCAN single point with band energies, 3 runs (24 atoms, spin-polarised): from 87 s (40 k-points, bands at 17 k-points) to 2.6 min (126 k-points, bands at 20 k-points) on 16 vCPUs (AMD EPYC), summing to 6.5 min.", "Our DFT code, r²SCAN+SOC single point with band energies (24 atoms, 40 k-points, bands at 17 k-points): 11 min on 16 vCPUs (AMD EPYC).", "Together these used 29 vCPU-hours."]}}